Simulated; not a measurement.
{"formula": "YSc3(BO3)4", "space_group": "P-1", "property": "spin–orbit splittings at the band edges", "method": {"name": "r²SCAN with spin–orbit coupling", "program": "dft", "known_error": "In our tests on 11 semiconductors with no atom heavier than tellurium, r²SCAN's split-off energies were typically 5% under the measured ones (in Carrier and Wei, arXiv:cond-mat/0403409), while its gaps are usually too narrow, and its spin splittings have had only one test against measurement (Sakano et al., arXiv:1205.3005)."}, "notes": ["The bands, and so the gap, were made self-consistent with spin–orbit coupling, with no atom moved.", "The crystal has an inversion, which with time reversal keeps every level twofold, so no band's spins are split.", "Coordinates of k are in the reciprocal axes of the conventional cell.", "The remaining notes are on the crystal's structure and ground state.", "The gap in r²SCAN is typically 20 to 30% too narrow, by our tests."], "structure": {"cell": {"a": 4.812, "b": 5.901, "c": 7.639, "alpha": 105.11, "beta": 90.13, "gamma": 90.04}, "sites": [["Y", "1a", 0, 0, 0], ["Sc", "1b", 0, 0, 0.5], ["Sc", "1e", 0.5, 0.5, 0], ["Sc", "1h", 0.5, 0.5, 0.5], ["B", "2i", 0.0025, 0.4933, 0.7461], ["B", "2i", 0.4973, 0.9966, 0.2588], ["O", "2i", 0.1436, 0.3534, 0.6007], ["O", "2i", 0.1512, 0.6267, 0.8909], ["O", "2i", 0.2124, 0.997, 0.2637], ["O", "2i", 0.2847, 0.4955, 0.2509], ["O", "2i", 0.3513, 0.8536, 0.6061], ["O", "2i", 0.3721, 0.1506, 0.8874]], "relaxed_in": "r²SCAN", "starting_structure": "a guess, made by putting other elements into another crystal's structure, and relaxing or resizing it with learned potentials"}, "values": {"r²SCAN_gap_without_the_coupling_eV": 4.78, "r²SCAN_gap_with_the_coupling_eV": 4.78, "valence_top_at": "zone-boundary point k = (0.5, −0.5, 0)", "conduction_bottom_at": "zone-boundary point k = (0.5, −0.5, 0)", "valence_spin_splitting_meV": 0, "valence_spin_splitting_coefficient_α_eV_Å": 0, "conduction_spin_splitting_meV": 0, "conduction_spin_splitting_coefficient_α_eV_Å": 0}, "ground_state": {"method": "r²SCAN", "program": "dft", "energy_above_hull_meV_per_atom": 14, "magnetic_order": "none"}, "notes_on_the_results": {"notes": ["Without the coupling, neither edge is a threefold level that lies clear of the other bands, so no split-off energy is given."]}, "run_times": {"this_property": ["r²SCAN+SOC single point with band energies (20 atoms, 48 k-points, with a search for the band edges over many further k-points): 23 s on 16 vCPUs (AMD EPYC)."]}}